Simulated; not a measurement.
{"step": "CH3NCH2* → CH3NCH* + H*", "face": "D0₂₃-ZrAl₃(110)", "about": "Part of a network of reactions for the thermal atomic layer deposition of ZrAl3 on itself. The slab was cut from the crystal at rev-vdW-DF2's lattice (a = 4.007, c = 17.296 Å), and is 8.6 Å thick, with its lowest 57% of atoms held and Al outermost. In rev-vdW-DF2 it had the lowest surface energy of 26 endings of 5 low-index faces that aren't polar, each in its smallest cell, at chemical potentials midway between those of the film's equilibria with its two neighbouring solids. In rev-vdW-DF2's tests of this slab with Cl, CO and an adatom, a finer k-mesh than the energies' moved an energy of adsorption by up to 0.03 eV (1.9%), a wider cell (where the site was the same) by 0.01 eV (0.7%), and more held layers by 0.05 eV (3.6%), where the percentages are of those energies' mean size. The film is taken to be this form of the crystal, though it may grow in another, or be amorphous.", "method": "Plane-wave PAW DFT in our DFT code. rev-vdW-DF2 made the structures and vibrations, from starts that learned potentials proposed, and r²SCAN+rVV10, optB88-vdW and RPBE are single points on those structures. optB88-vdW is close kin to rev-vdW-DF2, so their agreement shows little, and RPBE has no dispersion, so it binds large fragments too weakly. A star marks what is adsorbed. Each fragment is alone in its cell on a clean face, where a film that grows is crowded and rough. Energies are electronic, with no zero-point energy unless they say so. The slab is Al66Zr18, with its lowest 48 atoms held, in a cell of 1.47 nm² by 25 Å, with a dipole correction. Its k-mesh is 2×2 shifted for structures and 3×3 shifted for energies, which are extrapolated from a Gaussian smearing of 0.2 eV. Each energy had a search for lower electronic states. rev-vdW-DF2's also tested for a magnet, and the other methods have spin only where it found one. Wavenumbers are with the slab held still, so by the reduced mass the stretch of a bond to one of its atoms is too low, by up to about half where that atom is much the lighter. Reactants and products are each at their lowest found, and apart, from runs that aren't among those timed here. Free molecules and solids were relaxed in rev-vdW-DF2 too, in cells and meshes of their own, and each method has one cutoff for them and the slab. Atoms count as bonded within 1.22 times the sum of their covalent radii plus 0.1 Å, and hollows of different stacking aren't told apart.", "search": "The learned potential PET-MAD began 18 scans and 40 guesses with the bonds half made, and refined the lowest, which it also tried at 24 other places. Another learned potential climbed from 32 copies of the lowest tops. DFT tried 4 of the lowest paths, and a lower one may exist. Moves between sites and conformers are taken to be faster than the step. One calculator jumped between all these structures, which is the likely cause of any warning on its trajectory's energy.", "known_errors": ["Against 15 barriers of small molecules on Ru, Rh, Ir and NiAl, derived from measurements (three are those of functionals that match molecular beams, one of them RPBE), the mean absolute error was 0.41 eV (46% of the mean size) in rev-vdW-DF2, 0.50 (55%) in r²SCAN+rVV10, 0.35 (39%) in optB88-vdW and 0.16 (18%) in RPBE. On average rev-vdW-DF2 put the 7 from the gas 0.56 eV (77%) too low, the 5 splittings on the surface 0.29 eV (31%) too low and the 3 recombinations 0.28 eV (22%) too high. In rev-vdW-DF2, 29 differences between them of over 0.2 eV (0.87 on average) were 58% off, and 86% had the right sign. So rev-vdW-DF2 missed our pass mark (0.2 eV and 25%, with differences under 50% off and 85% right in sign). RPBE met it. Trends between faces are barely tested. No measured case had a halogen, a precursor or a large ligand, or was on Mo or a silicide.", "A random 162 steps were searched again on PET-MAD alone, about three times as hard and from another seed. In rev-vdW-DF2 its top was over 0.1 eV lower (about 14% of a typical barrier) in 24, and that much higher in 11. Only 10 of the lower ones were converged saddles that lead to the products, and those were at most 0.5 eV lower.", "As a test of the program alone, VASP made r²SCAN+rVV10 single points on the same structures for 1099 steps of smaller fragments without spin. Its barriers differed from our DFT code's by a mean 0.004 eV (0.6% of their mean size), and by at most 0.03."], "outcome": "The top is a saddle that was converged on DFT's forces, with a negative curvature along its mode. DFT relaxations from its two sides gave the structures before and after it. Those could stop at 0.05 eV/Å, so either may be a shelf and no true minimum.", "top_above_the_reactants_eV": {"rev-vdW-DF2": 0.66, "r²SCAN+rVV10": 0.71, "optB88-vdW": 0.74, "RPBE": 0.76, "range": "0.10 eV, 14% of their mean size (0.08 eV without RPBE)"}, "top_above_the_free_molecule_eV": {"rev-vdW-DF2": -0.93, "r²SCAN+rVV10": -0.97, "optB88-vdW": -0.9, "RPBE": 0.1, "range": "1.07 eV, 148% of their mean size (0.07 eV without RPBE)", "signs": "differ, but only by RPBE's"}, "reaction_energy_eV": {"rev-vdW-DF2": -0.15, "r²SCAN+rVV10": -0.19, "optB88-vdW": -0.17, "RPBE": -0.42, "range": "0.27 eV, 116% of their mean size (0.04 eV without RPBE)", "signs": "agree"}, "rates": {"about": "By transition-state theory, at kT/h over the highest in free energy of the top and the two sides, with no tunnelling, diffusion or count of equivalent paths. Where two fragments meet, a constant is per site, and is to be multiplied by both coverages. The adsorbate's atoms vibrate harmonically on a rigid slab, with imaginary modes and those under 50 cm⁻¹ raised to that, which understates the entropy of what is loosely bound.", "°C": [200, 300, 400], "forward": {"rev-vdW-DF2_zero_point_change_to_the_top_eV": -0.16, "rev-vdW-DF2_prefactor_over_the_top_at_300_°C_per_s": "8.1e+12", "log10_rate_constant_per_s": {"rev-vdW-DF2": [7.5, 8.5, 9.2], "r²SCAN+rVV10": [6.9, 8.0, 8.8], "optB88-vdW": [6.7, 7.8, 8.7], "RPBE": [6.4, 7.6, 8.4], "range": [1.1, 0.9, 0.8], "range_without_RPBE": [0.8, 0.7, 0.5]}}, "backward": {"rev-vdW-DF2_zero_point_change_to_the_top_eV": -0.03, "rev-vdW-DF2_prefactor_over_the_top_at_300_°C_per_s": "1.4e+12", "log10_rate_constant_per_s": {"rev-vdW-DF2": [3.8, 5.3, 6.4], "r²SCAN+rVV10": [2.9, 4.5, 5.7], "optB88-vdW": [2.8, 4.5, 5.6], "RPBE": [-0.1, 2.0, 3.6], "range": [3.9, 3.3, 2.8], "range_without_RPBE": [1.0, 0.8, 0.8]}}, "from_the_gas": {"about": "Of an ideal gas that is trapped at every collision, and then either leaves or takes this step, on 15 sites a nm².", "collisions_per_site_and_s_at_10_Pa": [12000.0, 11000.0, 10000.0], "log10_chance_per_collision": {"rev-vdW-DF2": [0.0, 0.0, 0.0], "r²SCAN+rVV10": [0.0, 0.0, 0.0], "optB88-vdW": [0.0, 0.0, 0.0], "RPBE": [-5.2, -5.1, -5.0], "range": [5.2, 5.1, 5.0], "range_without_RPBE": [0.0, 0.0, 0.0]}}}, "in_rev-vdW-DF2": {"apart": {"CH3NCH2*": "C to 1 Al; N to 1 Al and 1 Zr", "CH3NCH*": "C to 1 Al; N to 1 Al", "H*": "H to 2 Al"}, "along_the_path": {"before": {"eV_against_the_top_on_the_structures_mesh": -0.4, "parting_C1–H3_Å": 1.1, "bonded": "C to 1 Al and 1 Zr; N to 1 Al and 1 Zr"}, "top": {"eV_against_the_top_on_the_structures_mesh": 0.0, "parting_C1–H3_Å": 1.59, "bonded": "C to 1 Al and 1 Zr; H to 1 Al and 1 Zr; N to 1 Al and 1 Zr"}, "after": {"eV_against_the_top_on_the_structures_mesh": -0.24, "parting_C1–H3_Å": 2.33, "bonded": "C to 1 Al and 1 Zr; H to 2 Al and 1 Zr; N to 1 Al and 1 Zr"}}, "at_the_top": {"bonds_to_the_slab_Å": {"C1–Al(s)": [1.99], "C1–Zr(s)": [2.52], "H3–Al(s)": [1.98], "H3–Zr(s)": [1.99], "N4–Al(s)": [1.93], "N4–Zr(s)": [2.53]}, "own_bonds_Å": {"C1–H2": 1.1, "C1–N4": 1.39, "N4–C5": 1.47, "C5–H6": 1.1, "C5–H7": 1.1, "C5–H8": 1.1}, "bader_charge_e": -1.87, "bader_charges_e": {"C1": -0.35, "H2": 0.03, "H3": -0.48, "N4": -1.4, "C5": 0.3, "H6": -0.0, "H7": 0.01, "H8": 0.01}, "work_function_eV": {"clean": 4.21, "with_it": 3.89}, "d_band_centre_of_the_bonded_atoms_when_clean_eV": 1.24, "largest_move_of_a_slab_atom_Å": 0.32, "wavenumbers_cm-1": "798i 150 177 229 253 302 386 410 487 625 930 960 1077 1082 1204 1226 1384 1415 1419 1433 2901 2943 2962 2999", "structure_Å": "C1 0.00 0.00 1.08; H2 0.69 -0.03 1.94; H3 1.28 -0.51 0.28; N4 -0.99 -0.97 1.07; C5 -0.93 -2.01 2.12; H6 0.10 -2.38 2.24; H7 -1.26 -1.58 3.08; H8 -1.59 -2.85 1.86; Zr(s) 0.08 -1.03 -1.22; Al(s) -0.48 1.69 0.13; Al(s) 2.74 -1.71 -0.30; Al(s) -2.60 -0.53 0.12"}}, "notes": ["No barrier was sought between the gas and its adsorbed state."], "run_times": ["a search for a fragment's poses with the learned potential PET-MAD (92 atoms): 663 s on 16 vCPUs (AMD EPYC).", "a search for a step's saddles with the learned potential PET-MAD (92 atoms): 1,024 s on 16 vCPUs (Intel Xeon).", "rev-vdW-DF2 search for a saddle and its ends in our DFT code, with the learned potential PET-MAD choosing the steps, 2 runs (92 atoms): 224 to 632 s each on 16 vCPUs (AMD EPYC).", "rev-vdW-DF2 relaxation of a slab in our DFT code (84 atoms): 34 s on 16 vCPUs (Intel Xeon).", "rev-vdW-DF2 single point on a slab in our DFT code, with a search for lower electronic states, 3 runs (84 to 92 atoms): 63 to 515 s each on 16 vCPUs (AMD EPYC, Intel Xeon).", "r²SCAN+rVV10 single point on a slab in our DFT code, with a search for lower electronic states, 2 runs (84 to 92 atoms): 99 to 244 s each on 16 vCPUs (AMD EPYC, Intel Xeon).", "optB88-vdW single point on a slab in our DFT code, with a search for lower electronic states, 2 runs (84 to 92 atoms): 56 to 87 s each on 16 vCPUs (AMD EPYC, Intel Xeon).", "RPBE single point on a slab in our DFT code, with a search for lower electronic states, 2 runs (84 to 92 atoms): 31 to 38 s each on 16 vCPUs (AMD EPYC).", "searches for saddles and their ends with a learned potential, and not DFT (92 atoms): 27 s on one shared H100.", "rev-vdW-DF2 force constants of an adsorbate by finite differences in our DFT code, 2 runs (92 atoms): 270 to 363 s each on 16 vCPUs (AMD EPYC)."]}